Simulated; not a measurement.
{"reaction": "[Ge(OH)₄] + C₆H₈O₇ ⇌ [Ge(C₆H₆O₇)(OH)₂(H₂O)] + H₂O", "what": "Exchange of hydroxide, oxide or water for C₆H₈O₇, to give Ge(IV) with 1 × citrate, at a net charge of 0", "ligand": {"name": "citrate", "as_a_neutral_molecule": "C₆H₈O₇", "SMILES_without_its_movable_protons,_and_with_its_donors_numbered": "[O-:1]C(CC([O-:4])=[O:5])(CC([O-:6])=[O:7])C([O-:2])=[O:3]"}, "about": "An equilibrium in water at 25 °C and infinite dilution, of the sort that decides what wet etches, cleans and polishes dissolve and keep in solution. A complex here has one central atom, and is given in its lowest form found, with whatever number of bound waters that has. Ions and ligands are crossed to fill series, so many of these species would really precipitate, polymerise or react further, or form too slowly to be seen, and none of that is considered.", "series": ["Exchange of hydroxide, oxide or water for C₆H₈O₇, to give M(IV) with 1 × citrate, at a net charge of 0", "Exchange of hydroxide, oxide or water for L, with a charge of 0, to give Ge(IV) with 1 × L, at a net charge of 0", "Exchange of hydroxide, oxide or water for C₆H₈O₇, to give Ge(IV) with n × citrate, at a net charge of 0", "Exchange of hydroxide, oxide or water for C₆H₈O₇, to give Ge(IV) with 1 × citrate, at a net charge of q"], "method": {"solvent": "There are two models of the water, both inside a continuum. The fuller one gives each solute 12 explicit outer waters, beyond any that are bound to its centre. The other has no outer waters. The continuum has no hydrogen bonds, and hydrates small or highly charged ions too weakly, so without outer waters a reaction that neutralises charge is often too favourable by many powers of ten.", "structures": "The learned potential OrbMol-v2, with a cheap continuum and corrections from DFT, searched the number of bound waters, the donors, the protons' places, the shape and the conformation. The lowest forms were then relaxed in B3LYP-D4 by PySCF, in C-PCM water with SMD's radii, with def2-SVP on H to F, def2-TZVP on heavier atoms (less the main groups' f functions), and diffuse functions on N, chalcogens and halogens. They were ranked by their free energy in ωB97M-V, the main method, less 8 kJ/mol for each bound water, which is our estimate of its gain from outer waters. The lowest was given outer waters, as were any close second and any likely form with one or two more bound waters, which may last only among outer ones. The lowest of those was then taken, by that method and the potential's vibrations, or by DFT's own where those were in doubt. It's used in every method. The model with no outer waters uses the form from which that cluster was begun, which needn't be its own lowest. Except under its clusters, a species is described below as it is with no outer waters.", "outer_waters": "The learned potential searched about 250 arrangements of the outer waters on that form, and B3LYP-D4 relaxed the whole of the likeliest cluster in which the solute keeps its protons and ligands. Its vibrations are from one-sided differences of DFT's forces, less the potential's estimate of their anharmonic error. A solute X has the chemical potential of X(H₂O)₁₂, less that of (H₂O)₁₂ at a twelfth of the liquid's concentration. One minimum so stands for the liquid's many arrangements. Bound waters may come off as it relaxes, which leaves more than 12 outer ones, and those further ones are subtracted at water's own chemical potential. The solute's conformation isn't searched again among the waters, so it may keep an inner hydrogen bond that they would really open. A free ligand, or an ion with only water's ligands, usually has the mean of two or three independent searches. Any CCSD(T) value with outer waters is ωB97M-V's, plus what CCSD(T) changes in the reaction without them, in which each proton is for this counted as H₃O⁺ less H₂O. There is none if a species has another form among the waters.", "free_energies": "All methods share the terms for nuclear motion: a rigid rotor with B3LYP-D4's unscaled harmonic vibrations, from differences of its forces, with Grimme's free-rotor entropy for modes under about 100 cm⁻¹. Small imaginary wavenumbers, which waters' nearly free turns often give, count as real. The terms include the spin's multiplicity and the symmetry number, which for a complex and its clusters is that of its donors on the nearest ideal polyhedron, halved if it's chiral and its ligand isn't. A linear complex has the whole molecule's, if that is larger. Other forms, conformers and orbital degeneracy aren't counted. Solutes are at 1 mol/L, and water is the pure liquid.", "open_forms": "Where one of the free ligand's lowest forms was closed by a hydrogen bond from an acidic OH, its open conformers were searched too, and the lowest was also given outer waters, unless it lay far higher.", "further_searches": "DFT also relaxed a form of [Ge(C₆H₆O₇)(OH)₂(H₂O)] that was taken from a like ion or from a second search, and compared it with outer waters.", "energies": "Final energies are single points by PySCF, in the def2-TZVPD basis with density fitting, in SMD's continuum of water at 25 °C, with SMD18's radii for Br and I and at least 2 Å for each metal. Elements past Kr have def2's scalar-relativistic core potentials, and there is no other relativity, no spin–orbit coupling and no counterpoise correction. The second continuum is C-PCM, with 1.2 times the van der Waals radii (1.32 Å for H, and at least 2.4 Å for metals) and no surface tensions. The values in a vacuum are on the same structures. There most ions with two or more negative charges don't bind their last electrons, which only the basis holds in.", "water": "With outer waters, a water molecule's chemical potential is the step from (H₂O)₁₂ to (H₂O)₁₃, by the means of about 16 searches of each. Without them, it's that of one molecule in the continuum, at 55.34 mol/L.", "properties": "Charges, spins and Wiberg's bond orders are of ωB97M-V's orbitals in SMD, in intrinsic atomic orbitals that are built on the free atoms' Hartree–Fock orbitals. The frontier levels are that calculation's too, where the lowest empty one is often a diffuse state, and the dipole is about the centre of mass.", "tests": "Of 464 species that were searched again with twice the starts, 13 came out over 14 kJ/mol lower with outer waters, which is 2.5 powers of ten in a constant, and 13 as much higher. The largest fall was 25 kJ/mol. Of 925 searches of outer waters on ions that had several, 1 ended over 25 kJ/mol above their middle one, or the lower of two. Such a stray is left out, but wouldn't be noticed in a complex with a ligand, which nearly always has only one. In 189 reactions with no outer waters, ωB97M-V/def2-QZVPPD was 2.9 kJ/mol from the main method on average (4.2% of their free energies' mean size). In 189 reactions with no outer waters, ωB97M-V by Psi4 was 0.9 kJ/mol from the main method on average (1.3% of their free energies' mean size).", "runs": "The runs below include those on rival forms, whose warnings needn't apply to the forms that are used."}, "results": [{"model": "with 12 outer waters", "equation": "[Ge(OH)₄] + C₆H₈O₇ ⇌ [Ge(C₆H₆O₇)(OH)₂(H₂O)] + H₂O", "known_error": "We found too few measured constants of this sort to check it. As a rough guide, this is the check of our binding constants. Against 553 binding constants that were measured, or follow from measured constants, ωB97M-V's values with 12 outer waters were 2.5 powers of ten off on average (50% of their mean size), with a mean error of +1.8.", "scatter": "Independent searches of one solute's outer waters scatter by about 6 kJ/mol, which here is a standard deviation of about 1.3 in the value.", "log₁₀ K of exchange": {"ωB97M-V": 5.5, "PBE0-D3(BJ)": 4.4, "r²SCAN-D4": 5.4}, "agreement": "The 3 methods agree in sign, and span 1.1, or 20% of ωB97M-V's value. They share the structures and the model of the water, whose errors aren't in that spread."}, {"model": "with no outer waters", "equation": "[Ge(OH)₄] + C₆H₈O₇ ⇌ [Ge(C₆H₆O₇)(OH)₂(H₂O)] + H₂O", "known_error": "We found too few measured constants of this sort to check it. As a rough guide, this is the check of our binding constants. Against 553 binding constants that were measured, or follow from measured constants, ωB97M-V's values with no outer waters were 9.3 powers of ten off on average (185% of their mean size), with a mean error of +9.3.", "log₁₀ K of exchange": {"ωB97M-V": 1.5, "PBE0-D3(BJ)": 0.6, "r²SCAN-D4": 1.5, "LC-ωPBE-D3(BJ)": 1.1}, "agreement": "The 4 methods agree in sign, and span 0.9, or 60% of ωB97M-V's value. They share the structures and the model of the water, whose errors aren't in that spread.", "in_another_continuum": {"ωB97M-V in C-PCM": 1.4}}], "free_energy's_parts_kJ_per_mol": {"ωB97M-V energy in a vacuum": 13.2, "ωB97M-V SMD solvation": -44.7, "B3LYP-D4 nuclear motion, with spin and symmetry": 23.1, "total with no outer waters": -8.4, "ωB97M-V change to the model with outer waters": -23.1, "total with 12 outer waters": -31.6}, "species": [{"species": "[Ge(OH)₄]", "spin": "singlet", "coordination_number": 4, "shape": "tetrahedral", "bonds_to_the_centre": [{"donor": "OH", "B3LYP-D4_lengths_Å": [1.774, 1.774, 1.774, 1.774], "ωB97M-V_bond_orders": [0.78, 0.78, 0.78, 0.78]}], "ωB97M-V_charges_e": {"Ge": 1.8, "OH, on average": -0.45}, "most_positive_proton": {"on": "O", "ωB97M-V_charge_e": 0.421, "B3LYP-D4_bond_length_Å": 0.971}, "ωB97M-V_levels_eV": {"highest filled": -11.522, "lowest empty": 0.445}, "ωB97M-V_dipole_D": 0.01, "ωB97M-V_SMD_solvation_energy_kJ_per_mol": -80.2, "B3LYP-D4_zero_point_energy_kJ_per_mol": 140.5, "B3LYP-D4_symmetric_stretch_of_the_bonds_to_the_centre_cm⁻¹": 674, "symmetry_number": 12, "searched": {"relaxations by the learned potential": 264, "constitutions ranked by DFT": 5, "forms that DFT began to relax": 7}, "its_clusters_with_outer_waters": [{"hydrogen_bonds_given_to_the_outer_waters": 4, "hydrogen_bonds_taken_from_them": 3, "ωB97M-V_charge_on_them_e": 0.18, "B3LYP-D4_bonds_to_the_centre_Å": {"OH": [1.765, 1.769, 1.777, 1.778]}, "ωB97M-V_chemical_potential_less_that_with_no_outer_waters_kJ_per_mol": 5.1}, {"hydrogen_bonds_given_to_the_outer_waters": 4, "hydrogen_bonds_taken_from_them": 5, "ωB97M-V_charge_on_them_e": 0.08, "B3LYP-D4_bonds_to_the_centre_Å": {"OH": [1.765, 1.768, 1.78, 1.783]}, "ωB97M-V_chemical_potential_less_that_with_no_outer_waters_kJ_per_mol": 11.3}, {"hydrogen_bonds_given_to_the_outer_waters": 4, "hydrogen_bonds_taken_from_them": 5, "ωB97M-V_charge_on_them_e": 0.08, "B3LYP-D4_bonds_to_the_centre_Å": {"OH": [1.767, 1.77, 1.775, 1.782]}, "ωB97M-V_chemical_potential_less_that_with_no_outer_waters_kJ_per_mol": 9.2}]}, {"species": "C₆H₈O₇", "spin": "singlet", "the_ligands'_movable_protons_are_on": {"alcohol O": 1, "carboxyl O (like atom 4)": 2, "carboxyl O (like atom 2)": 1}, "most_positive_proton": {"on": "O", "ωB97M-V_charge_e": 0.437, "B3LYP-D4_bond_length_Å": 0.977}, "ωB97M-V_most_negative_donor's_charge_e": -0.63, "ωB97M-V_levels_eV": {"highest filled": -10.718, "lowest empty": 0.805}, "ωB97M-V_dipole_D": 6.27, "ωB97M-V_SMD_solvation_energy_kJ_per_mol": -93.7, "B3LYP-D4_zero_point_energy_kJ_per_mol": 398.0, "symmetry_number": 1, "searched": {"relaxations by the learned potential": 528, "constitutions ranked by DFT": 5, "forms that DFT began to relax": 12}, "other_forms": [{"form": "C₆H₈O₇", "spin": "singlet", "the_ligands'_movable_protons_are_on": {"alcohol O": 1, "carboxyl O (like atom 4)": 2, "carboxyl O (like atom 2)": 1}, "conformation": "closed by a hydrogen bond from an acidic OH to another of its oxygens", "free_energy_above_it_with_no_outer_waters_kJ_per_mol": {"ωB97M-V": 4.2, "PBE0-D3(BJ)": 1.1, "r²SCAN-D4": 2.1, "LC-ωPBE-D3(BJ)": 2.2}}], "forms_compared_with_outer_waters": {"about": "Each is from its own search, and as DFT left it. Their free energies are by ωB97M-V and the learned potential's vibrations, and are unsure by about 10 kJ/mol. ", "forms": [{"form": "C₆H₈O₇", "spin": "singlet", "the_ligands'_movable_protons_are_on": {"alcohol O": 1, "carboxyl O (like atom 4)": 2, "carboxyl O (like atom 2)": 1}, "free_energy_kJ_per_mol": 0}, {"form": "C₆H₈O₇", "spin": "singlet", "the_ligands'_movable_protons_are_on": {"alcohol O": 1, "carboxyl O (like atom 4)": 2, "carboxyl O (like atom 2)": 1}, "conformation": "closed by a hydrogen bond from an acidic OH to another of its oxygens", "free_energy_kJ_per_mol": 3}]}, "its_clusters_with_outer_waters": [{"hydrogen_bonds_given_to_the_outer_waters": 3, "hydrogen_bonds_taken_from_them": 6, "ωB97M-V_charge_on_them_e": 0.13, "ωB97M-V_chemical_potential_less_that_with_no_outer_waters_kJ_per_mol": -11.0}, {"hydrogen_bonds_given_to_the_outer_waters": 3, "hydrogen_bonds_taken_from_them": 5, "ωB97M-V_charge_on_them_e": 0.15, "ωB97M-V_chemical_potential_less_that_with_no_outer_waters_kJ_per_mol": -15.3}, {"hydrogen_bonds_given_to_the_outer_waters": 3, "hydrogen_bonds_taken_from_them": 6, "ωB97M-V_charge_on_them_e": 0.14, "ωB97M-V_chemical_potential_less_that_with_no_outer_waters_kJ_per_mol": -0.6}]}, {"species": "[Ge(C₆H₆O₇)(OH)₂(H₂O)]", "spin": "singlet", "coordination_number": 5, "shape": "trigonal bipyramidal", "opposite_each_other": ["H₂O and carboxyl O (like atom 2) of C₆H₆O₇"], "bonds_to_the_centre": [{"donor": "alcohol O of C₆H₆O₇", "B3LYP-D4_lengths_Å": [1.802], "ωB97M-V_bond_orders": [0.69]}, {"donor": "carboxyl O (like atom 2) of C₆H₆O₇", "B3LYP-D4_lengths_Å": [1.906], "ωB97M-V_bond_orders": [0.51]}, {"donor": "OH", "B3LYP-D4_lengths_Å": [1.772, 1.776], "ωB97M-V_bond_orders": [0.79, 0.77]}, {"donor": "H₂O", "B3LYP-D4_lengths_Å": [2.088], "ωB97M-V_bond_orders": [0.34]}], "ωB97M-V_charges_e": {"Ge": 1.74, "C₆H₆O₇": -1.07, "OH, on average": -0.45, "H₂O": 0.23}, "the_ligands'_movable_protons_are_on": {"carboxyl O (like atom 4)": 2}, "most_positive_proton": {"on": "O", "ωB97M-V_charge_e": 0.452, "B3LYP-D4_bond_length_Å": 0.974}, "ωB97M-V_levels_eV": {"highest filled": -10.355, "lowest empty": 0.54}, "ωB97M-V_dipole_D": 15.26, "ωB97M-V_SMD_solvation_energy_kJ_per_mol": -187.8, "B3LYP-D4_zero_point_energy_kJ_per_mol": 481.9, "symmetry_number": 1, "searched": {"relaxations by the learned potential": 924, "constitutions ranked by DFT": 79, "forms that DFT began to relax": 18}, "other_forms": [{"form": "[Ge(C₆H₆O₇)(OH)₂(H₂O)]", "spin": "singlet", "shape": "trigonal bipyramidal", "donors": {"alcohol O of C₆H₆O₇": 1, "carboxyl O (like atom 2) of C₆H₆O₇": 1, "OH": 2, "H₂O": 1}, "the_ligands'_movable_protons_are_on": {"carboxyl O (like atom 4)": 2}, "free_energy_above_it_with_no_outer_waters_kJ_per_mol": {"ωB97M-V": 17.8, "PBE0-D3(BJ)": 10.9, "r²SCAN-D4": 13.4, "LC-ωPBE-D3(BJ)": 14.7}}, {"form": "[Ge(C₆H₇O₇)(OH)₃]", "spin": "singlet", "shape": "tetrahedral", "donors": {"alcohol O of C₆H₇O₇": 1, "OH": 3}, "the_ligands'_movable_protons_are_on": {"carboxyl O (like atom 4)": 2, "carboxyl O (like atom 2)": 1}, "free_energy_above_it_with_no_outer_waters_kJ_per_mol": {"ωB97M-V": 19.9, "PBE0-D3(BJ)": 18.4, "r²SCAN-D4": 20.4, "LC-ωPBE-D3(BJ)": 19.5}}, {"form": "[Ge(C₆H₆O₇)(OH)₂]", "spin": "singlet", "shape": "tetrahedral", "donors": {"alcohol O of C₆H₆O₇": 1, "carboxyl O (like atom 2) of C₆H₆O₇": 1, "OH": 2}, "the_ligands'_movable_protons_are_on": {"carboxyl O (like atom 4)": 2}, "free_energy_above_it_with_no_outer_waters_kJ_per_mol": {"ωB97M-V": 16.1, "PBE0-D3(BJ)": 12.8, "r²SCAN-D4": 20.1, "LC-ωPBE-D3(BJ)": 11.8}}], "B3LYP-D4_harmonic_wavenumbers_cm⁻¹": "18 34 57 63 71 98 104 127 143 150 167 195 217 225 233 246 260 280 286 309 330 339 356 366 448 509 517 541 556 581 629 633 645 665 676 687 710 721 728 820 868 882 929 936 937 951 1000 1082 1094 1154 1168 1196 1218 1269 1290 1307 1345 1382 1395 1417 1427 1592 1726 1746 1758 3068 3072 3129 3139 3688 3689 3700 3709 3781 3786", "B3LYP-D4_atoms_Å": "Ge 0.000 0.000 0.000; O -1.067 1.451 0.063; C -2.359 1.233 0.619; C -3.420 1.707 -0.387; C -3.366 0.999 -1.716; O -3.731 1.785 -2.731; O -3.057 -0.168 -1.866; C -2.517 2.072 1.897; C -1.541 1.747 2.998; O -1.428 2.737 3.882; O -0.935 0.695 3.110; C -2.528 -0.277 0.932; O -1.481 -1.005 0.655; O -3.563 -0.723 1.406; H -4.427 1.533 0.028; H -3.315 2.789 -0.538; H -3.528 1.929 2.314; H -2.429 3.138 1.643; O 0.182 -1.030 -1.430; O 1.150 -0.285 1.322; O 1.430 1.278 -0.825; H -3.736 1.268 -3.560; H -0.826 2.470 4.603; H 0.974 -0.812 -1.947; H 0.681 -0.177 2.171; H 1.128 1.807 -1.586; H 1.808 1.911 -0.188", "forms_compared_with_outer_waters": {"about": "Each is from its own search, and as DFT left it. Their free energies are by ωB97M-V and B3LYP-D4's vibrations, since the learned potential's were in doubt here.", "forms": [{"form": "[Ge(C₆H₆O₇)(OH)₂(H₂O)]", "spin": "singlet", "shape": "trigonal bipyramidal", "donors": {"alcohol O of C₆H₆O₇": 1, "carboxyl O (like atom 2) of C₆H₆O₇": 1, "OH": 2, "H₂O": 1}, "the_ligands'_movable_protons_are_on": {"carboxyl O (like atom 4)": 2}, "free_energy_kJ_per_mol": 0}, {"form": "[Ge(C₆H₇O₇)(OH)₃]", "spin": "singlet", "shape": "trigonal bipyramidal", "donors": {"alcohol O of C₆H₇O₇": 1, "carboxyl O (like atom 2) of C₆H₇O₇": 1, "OH": 3}, "the_ligands'_movable_protons_are_on": {"carboxyl O (like atom 4)": 2, "carboxyl O (like atom 2)": 1}, "free_energy_kJ_per_mol": 18}, {"form": "[Ge(C₆H₆O₇)(OH)₂(H₂O)₂]", "spin": "singlet", "shape": "octahedral", "donors": {"alcohol O of C₆H₆O₇": 1, "carboxyl O (like atom 2) of C₆H₆O₇": 1, "OH": 2, "H₂O": 2}, "the_ligands'_movable_protons_are_on": {"carboxyl O (like atom 4)": 2}, "free_energy_kJ_per_mol": 18}]}, "its_clusters_with_outer_waters": [{"hydrogen_bonds_given_to_the_outer_waters": 6, "hydrogen_bonds_taken_from_them": 6, "ωB97M-V_charge_on_them_e": 0.33, "B3LYP-D4_bonds_to_the_centre_Å": {"alcohol O of C₆H₆O₇": [1.813], "carboxyl O (like atom 2) of C₆H₆O₇": [1.961], "OH": [1.78, 1.782], "H₂O": [1.944]}, "ωB97M-V_chemical_potential_less_that_with_no_outer_waters_kJ_per_mol": -32.6}], "the_first_cluster's_B3LYP-D4_atoms_Å": "Ge 0.000 0.000 0.000; O -1.208 1.352 0.020; C -2.540 1.051 0.395; C -3.505 1.377 -0.776; C -2.952 0.782 -2.045; O -2.304 1.651 -2.805; O -3.025 -0.410 -2.311; C -2.942 1.908 1.619; C -1.943 1.736 2.734; O -1.071 2.720 2.831; O -1.917 0.743 3.452; C -2.622 -0.458 0.744; O -1.523 -1.106 0.551; O -3.653 -0.970 1.181; H -4.496 0.957 -0.559; H -3.582 2.467 -0.871; H -3.935 1.595 1.965; H -2.978 2.958 1.306; O 0.241 -0.950 -1.488; O 0.952 -0.409 1.447; O 1.405 1.263 -0.458; H -1.616 1.169 -3.387; H -0.253 2.473 3.390; H 1.212 -1.096 -1.662; H 0.521 -1.071 2.047; H 1.331 1.760 -1.333; H 1.658 1.932 0.275; O 2.877 -1.426 -1.856; H 3.300 -0.708 -2.349; H 3.193 -1.319 -0.923; O -2.683 -2.668 3.231; H -3.100 -2.144 2.512; H -3.108 -2.355 4.044; O 1.123 -0.323 5.028; H 0.348 -0.097 5.591; H 0.770 -1.003 4.411; O 2.020 2.986 1.344; H 1.317 3.653 1.169; H 1.809 2.631 2.237; O 1.203 2.114 3.901; H 1.227 1.184 4.272; H 1.517 2.690 4.615; O -0.268 4.469 0.757; H -0.369 5.397 1.019; H -0.729 3.950 1.447; O 3.494 -1.187 0.809; H 2.602 -0.878 1.107; H 4.095 -0.454 1.012; O -0.910 4.043 -1.935; H -0.776 4.146 -0.965; H -1.523 3.292 -2.045; O 1.190 2.576 -2.714; H 0.475 3.234 -2.485; H 1.968 3.088 -2.981; O -0.257 0.480 -3.849; H 0.356 1.222 -3.651; H -0.127 -0.119 -3.076; O 0.004 -2.174 3.254; H 0.420 -3.046 3.186; H -0.974 -2.343 3.261; O -1.293 0.478 6.158; H -1.258 1.342 6.596; H -1.546 0.674 5.229"}], "run_times": ["a search by a learned potential (OrbMol-v2, with a cheap continuum), with single points by B3LYP-D4 in C-PCM water in PySCF, 2 runs (3 to 12 atoms): 18 to 79 s each on 8 vCPUs (AMD EPYC, Intel Xeon).", "relaxation of the likeliest forms by B3LYP-D4 in C-PCM water, in PySCF, 3 runs (3 to 12 atoms): 17 to 182 s each on 4 vCPUs (AMD EPYC).", "a search by a learned potential (OrbMol-v2, with a cheap continuum), with single points and forces by B3LYP-D4 in C-PCM water in PySCF (15 atoms): 105 s on 8 vCPUs (AMD EPYC).", "vibrations by B3LYP-D4 in C-PCM water, in PySCF, 2 runs (3 to 9 atoms): 5 to 108 s each on 4 vCPUs (AMD EPYC).", "def2-TZVPD single points in PySCF, in four functionals in SMD water, and in ωB97M-V also in C-PCM and a vacuum, 12 runs (3 to 21 atoms): 11 to 1,113 s each on 4 vCPUs (AMD EPYC, Intel Xeon).", "a search for forms with more bound waters by a learned potential (OrbMol-v2, with a cheap continuum), with single points by B3LYP-D4 in C-PCM water in PySCF, 2 runs (15 to 30 atoms): 37 to 111 s each on 8 vCPUs (Intel Xeon).", "a search of outer waters by a learned potential (OrbMol-v2, with a cheap continuum), 13 runs (45 to 66 atoms): 474 to 2,752 s each on 32 vCPUs (AMD EPYC, Intel Xeon).", "relaxation with outer waters by B3LYP-D4 in C-PCM water, in PySCF, 9 runs (45 to 57 atoms): 493 to 1,266 s each on 16 vCPUs (AMD EPYC, Intel Xeon).", "vibrations with outer waters by B3LYP-D4 in C-PCM water, in PySCF, 29 runs (45 to 66 atoms): 1,590 to 5,443 s each on 32 vCPUs (AMD EPYC, Intel Xeon).", "def2-TZVPD single points in PySCF, in three functionals in SMD water, 3 runs (45 atoms): 527 to 1,460 s each on 16 vCPUs (AMD EPYC, Intel Xeon).", "a search by a learned potential (OrbMol-v2, with a cheap continuum), with single points by B3LYP-D4 in C-PCM water in PySCF, 2 runs (21 to 33 atoms): 308 to 753 s each on 16 vCPUs (AMD EPYC).", "relaxation of the likeliest forms by B3LYP-D4 in C-PCM water, in PySCF, 2 runs (21 atoms): 449 to 549 s each on 8 vCPUs (AMD EPYC).", "a search by a learned potential (OrbMol-v2, with a cheap continuum), with single points and forces by B3LYP-D4 in C-PCM water in PySCF, 3 runs (21 to 33 atoms): 368 to 1,063 s each on 16 vCPUs (AMD EPYC, Intel Xeon).", "vibrations by B3LYP-D4 in C-PCM water, in PySCF, 6 runs (21 to 27 atoms): 385 to 1,759 s each on 16 vCPUs (AMD EPYC, Intel Xeon).", "def2-TZVPD single points in PySCF, in three functionals in SMD water, 9 runs (57 to 63 atoms): 830 to 1,832 s each on 32 vCPUs (AMD EPYC, Intel Xeon).", "relaxation of the likeliest forms by B3LYP-D4 in C-PCM water, in PySCF, 4 runs (27 to 30 atoms): 115 to 1,238 s each on 16 vCPUs (AMD EPYC).", "def2-TZVPD single points in PySCF, in four functionals in SMD water, and in ωB97M-V also in C-PCM and a vacuum, 11 runs (24 to 27 atoms): 681 to 1,201 s each on 8 vCPUs (AMD EPYC, Intel Xeon).", "relaxation with outer waters by B3LYP-D4 in C-PCM water, in PySCF, 4 runs (63 to 66 atoms): 1,207 to 2,013 s each on 32 vCPUs (AMD EPYC, Intel Xeon).", "def2-TZVPD single points in PySCF, in three functionals in SMD water (66 atoms): 1,159 s on 60 vCPUs (Intel Xeon)."]}